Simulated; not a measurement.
{"formula": "Ba3Sr3Ca2", "space_group": "Pmmm", "property": "Bader charges", "method": {"name": "r²SCAN, with Bader's analysis of the density", "program": "our DFT code", "known_error": "In our tests on over 100 crystals, our DFT code's and VASP's mean charges of an element differed by 0.01 e in the median, and by about 0.3 e at most, in perchlorates, where our DFT code's match a calculation with all the electrons."}, "notes": ["Sites are numbered by element in the order of the structure's list, and are given only where an element's atoms differ by 0.05 e or more.", "A Bader charge is not an oxidation state: in a salt it's usually smaller, and in an alloy it also counts how the atoms share the space.", "Our own script averages the atoms' charges, and gives any maximum of the density on a bond between two like atoms of a non-metal or metalloid to those atoms."], "caution": "Some of these results are doubtful; see the notes after them.", "structure": {"cell": {"a": 6.54, "b": 5.268, "c": 12.941}, "sites": [["Ba", "1a", 0, 0, 0], ["Ba", "1c", 0, 0, 0.5], ["Ba", "1f", 0.5, 0.5, 0], ["Sr", "1h", 0.5, 0.5, 0.5], ["Sr", "2r", 0, 0.5, 0.2525], ["Ca", "2s", 0.5, 0, 0.2549]], "relaxed_in": "r²SCAN", "starting_structure": "a calculated one from the Alexandria database"}, "values": {"mean_charges_e": null}, "ground_state": {"method": "r²SCAN", "program": "our DFT code", "energy_above_hull_meV_per_atom": 35, "magnetic_order": "antiferromagnetic"}, "notes_on_the_results": {"notes": ["A run for this analysis departs from the ground state's: a moment differs by 0.18 μB. So one of the two isn't converged, or they are in different states. For that reason its figures, which follow, don't count as the crystal's values.", "Bader charges, in e, as each element's mean: Ba +0.29, Sr +0.42 and Ca −1.06.", "Where an element's atoms differ, their charges by site are: Ba1 +0.19, Ba2 +0.22, Ba3 +0.46, Sr1 +0.47 and Sr2 +0.39.", "The atoms' regions have mean volumes, in Å³, of: Ba 52.8, Sr 45.9 and Ca 75.0.", "The remaining notes are on the crystal's structure and ground state.", "The crystal's relaxation moved far from the starting structure.", "Only some starts reach its moments, and DFT often gives such a metal moments that the real one lacks, so this one's may not be real."]}, "run_times": {"this_property": ["Our DFT code, r²SCAN single point with Bader charges, 2 runs (16 atoms, 108 k-points, spin-polarised): 93 s to 1.7 min each on 16 vCPUs (AMD EPYC)."]}}